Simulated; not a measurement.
{"material": "amorphous Si₀.₈Ga₀.₂O₁.₉ on GaP", "family": "amorphous insulators on silicon, germanium and other cubic channels", "design": {"channel": "GaP", "host": "Si", "guest": "Ga", "share": 0.2, "nitrogen": 0}, "what": "one periodic stack of amorphous Si₀.₈Ga₀.₂O₁.₉ and GaP(001), with two interfaces", "formula": "Ga58O107P40Si40", "method": "A stack is periodic, with two abrupt interfaces on GaP(001), and has no native oxide, interlayer, hydrogen or fixed charge. Both of the channel's faces end in Ga. The insulator has just enough extra anions to take the electrons of the faces' cut bonds. The insulator was melted and quenched between the faces by the learned potential PET-MAD, with every mass set to 25 u, under restraints that keep the channel whole, its back bonds free of anions, the anions apart and the film unpolarised. Then r²SCAN relaxed it for up to about eight steps at one k-point, with the channel's inner planes held, and lined up the two sides by the potentials at their atoms. The insulator's edges are medians over 6 cells of the glass alone, which PET-MAD quenched and r²SCAN relaxed. They are from PBE0 with 1/ε∞ of exact exchange, in one snapshot of PET-MAD's zero-point and 300 K vibrations. The channel's edges are HSE06's at r²SCAN's lattice, with the valence edge raised as spin–orbit coupling raises r²SCAN's. The code is our DFT code, but for the channel's lattice and spin–orbit shift and the glass's ε∞, which are VASP's.", "check_against_measurements": {"summary": "This method failed its check, against internal photoemission from one group on 12 channels and photoemission from seven groups on silicon. Between channels, a change in the insulator's conduction edge over the channel's valence edge was 0.68 eV off (root mean square), where 0.5 was allowed and predicting no change gives 0.70. A change of insulator was 0.69 eV off for electrons, against 0.64, and 0.87 for holes, against 0.92. Without silica, both were about twice as far off as predicting no change. Against internal photoemission, the conduction edges of insulators other than silica lay 0.5 eV too low on silicon, on average, and 0.5 eV too high on germanium. Barriers for holes were 0.7 eV too high on average, and Al₂O₃'s and HfO₂'s on silicon 0.9 to 2.3 eV too high. Nine of the alloy channels weren't compared, SiGe among them. The channel's gap, which the barrier for electrons subtracts, is unchecked, as are the density, the permittivity and the bonds.", "properties": {}}, "caveats": ["The potential feels no long-range field, and it sets where the ions near the interface end up, and so the interface's dipole. Melting eight pairs again in r²SCAN moved their mean barriers by up to 0.7 eV, and the standard errors leave that out.", "A stack has a gap if r²SCAN gives it over 0.3 eV at its one k-point. The others are averaged in, and the mean is unsound if they are the majority.", "By our own rule, a cell is partly crystallised if its cations' strongest Bragg peak is over half a perfect crystal's. Glassy ones have 0.15 to 0.4 of it, and some lie between.", "The hybrid's gaps of these glasses can miss those of real films by about 2 eV either way. Silica's is 9.9 eV against a measured 8.9 (Afanas'ev and Stesmans, 2000)."], "this_stack": {"electron_barrier_ev": 2.65, "hole_barrier_ev": 3.333, "r2scan_gap_at_one_k_point_ev": 2.309}, "mean_of_all_stacks": {"electron_barrier_ev": 2.387, "hole_barrier_ev": 3.596, "percent_with_a_gap": 80.0}, "partly_crystallised": false, "strongest_bragg_peak_of_the_cations": 0.213, "mean_atom_of_the_channel_faces": {"bonds_to_insulator_anions": 1.875, "bonds_to_insulator_cations": 0.062, "bonds_along_the_face": 0.0, "share_with_under_four_bonds": 0.125}, "largest_force_left_ev_angstrom": 0.041, "quench_ps": 13.8, "structure_from_learned_potential": {"lattice_angstrom": [[10.9, 0.0, 0.0], [0.0, 10.9, 0.0], [0.0, 0.0, 33.923]], "sites_fractional": [["Ga", 0.9857, 0.0005, 0.4064], ["Ga", 0.2811, 0.2661, 0.4008], ["Ga", 0.0157, 0.5177, 0.4009], ["Ga", 0.247, 0.7388, 0.3956], ["Ga", 0.4992, 0.0212, 0.3981], ["Ga", 0.7274, 0.2359, 0.399], ["Ga", 0.5042, 0.4962, 0.3954], ["Ga", 0.7709, 0.7824, 0.4031], ["P", 0.1261, 0.3708, 0.3649], ["P", 0.3722, 0.1292, 0.3563], ["P", 0.1238, 0.8833, 0.3644], ["P", 0.3769, 0.6228, 0.3578], ["P", 0.6353, 0.3794, 0.3576], ["P", 0.8691, 0.1182, 0.3615], ["P", 0.6261, 0.8818, 0.3632], ["P", 0.8785, 0.6358, 0.3633], ["Ga", 0.9979, 0.2467, 0.323], ["Ga", 0.2473, 0.999, 0.3206], ["Ga", 0.0034, 0.7557, 0.3218], ["Ga", 0.246, 0.4961, 0.3209], ["Ga", 0.504, 0.254, 0.3196], ["Ga", 0.75, 0.9982, 0.3203], ["Ga", 0.5038, 0.7535, 0.3214], ["Ga", 0.7588, 0.508, 0.3208], ["P", 0.125, 0.125, 0.2812], ["P", 0.375, 0.375, 0.2812], ["P", 0.125, 0.625, 0.2812], ["P", 0.375, 0.875, 0.2812], ["P", 0.625, 0.125, 0.2812], ["P", 0.875, 0.375, 0.2812], ["P", 0.625, 0.625, 0.2812], ["P", 0.875, 0.875, 0.2812], ["Ga", 0.0, 0.0, 0.241], ["Ga", 0.25, 0.25, 0.241], ["Ga", 0.0, 0.5, 0.241], ["Ga", 0.25, 0.75, 0.241], ["Ga", 0.5, 0.0, 0.241], ["Ga", 0.75, 0.25, 0.241], ["Ga", 0.5, 0.5, 0.241], ["Ga", 0.75, 0.75, 0.241], ["P", 0.125, 0.375, 0.2008], ["P", 0.375, 0.125, 0.2008], ["P", 0.125, 0.875, 0.2008], ["P", 0.375, 0.625, 0.2008], ["P", 0.625, 0.375, 0.2008], ["P", 0.875, 0.125, 0.2008], ["P", 0.625, 0.875, 0.2008], ["P", 0.875, 0.625, 0.2008], ["Ga", 0.0, 0.25, 0.1607], ["Ga", 0.25, 0.0, 0.1607], ["Ga", 0.0, 0.75, 0.1607], ["Ga", 0.25, 0.5, 0.1607], ["Ga", 0.5, 0.25, 0.1607], ["Ga", 0.75, 0.0, 0.1607], ["Ga", 0.5, 0.75, 0.1607], ["Ga", 0.75, 0.5, 0.1607], ["P", 0.125, 0.125, 0.1205], ["P", 0.375, 0.375, 0.1205], ["P", 0.125, 0.625, 0.1205], ["P", 0.375, 0.875, 0.1205], ["P", 0.625, 0.125, 0.1205], ["P", 0.875, 0.375, 0.1205], ["P", 0.625, 0.625, 0.1205], ["P", 0.875, 0.875, 0.1205], ["Ga", 0.0026, 0.9959, 0.0822], ["Ga", 0.2462, 0.2554, 0.0806], ["Ga", 0.0035, 0.5008, 0.0807], ["Ga", 0.2574, 0.745, 0.0771], ["Ga", 0.4977, 0.0011, 0.08], ["Ga", 0.7465, 0.2492, 0.0809], ["Ga", 0.5037, 0.4999, 0.0783], ["Ga", 0.7429, 0.7562, 0.0794], ["P", 0.1337, 0.3881, 0.0396], ["P", 0.3653, 0.1245, 0.0406], ["P", 0.1196, 0.8714, 0.0379], ["P", 0.3934, 0.6292, 0.0353], ["P", 0.6119, 0.3563, 0.0367], ["P", 0.878, 0.1231, 0.0457], ["P", 0.6282, 0.8918, 0.0392], ["P", 0.8718, 0.6226, 0.0402], ["Ga", 0.0045, 0.2491, 0.0093], ["Ga", 0.2022, 0.0415, 0.0053], ["Ga", 0.9752, 0.765, 0.9996], ["Ga", 0.2908, 0.4788, 0.9965], ["Ga", 0.4635, 0.2352, 0.9904], ["Ga", 0.7682, 0.0125, 0.9974], ["Ga", 0.5162, 0.7676, 0.9944], ["Ga", 0.7725, 0.4606, 0.0098], ["O", 0.696, 0.1042, 0.5486], ["Ga", 0.212, 0.9699, 0.5428], ["O", 0.7794, 0.097, 0.7141], ["O", 0.4386, 0.7858, 0.7477], ["Si", 0.5816, 0.9101, 0.8558], ["O", 0.3493, 0.001, 0.7629], ["O", 0.3288, 0.419, 0.821], ["O", 0.3361, 0.9245, 0.5097], ["O", 0.0721, 0.5803, 0.6379], ["Si", 0.3661, 0.1069, 0.6027], ["O", 0.046, 0.5823, 0.7278], ["O", 0.6597, 0.9343, 0.9448], ["O", 0.5833, 0.9802, 0.7413], ["O", 0.2274, 0.5827, 0.9611], ["Si", 0.0657, 0.729, 0.7228], ["O", 0.8668, 0.3453, 0.9817], ["O", 0.4094, 0.2187, 0.7882], ["Si", 0.8477, 0.8788, 0.871], ["O", 0.5679, 0.618, 0.4247], ["O", 0.417, 0.9309, 0.4335], ["O", 0.9173, 0.0892, 0.5092], ["O", 0.9956, 0.4182, 0.8591], ["O", 0.2229, 0.0633, 0.9151], ["Si", 0.0737, 0.1294, 0.8068], ["O", 0.8068, 0.7799, 0.9051], ["O", 0.8977, 0.8147, 0.8303], ["O", 0.0646, 0.0775, 0.4461], ["O", 0.6146, 0.4187, 0.7602], ["O", 0.3164, 0.3723, 0.504], ["Si", 0.4053, 0.2953, 0.829], ["Si", 0.6045, 0.6713, 0.4671], ["O", 0.0789, 0.8788, 0.539], ["Si", 0.9402, 0.4822, 0.7379], ["O", 0.6248, 0.1399, 0.6561], ["O", 0.0158, 0.3573, 0.62], ["O", 0.1402, 0.1157, 0.8503], ["Si", 0.6066, 0.0068, 0.6364], ["Si", 0.7966, 0.5496, 0.5987], ["Si", 0.7446, 0.1936, 0.6802], ["O", 0.5508, 0.3179, 0.8387], ["O", 0.002, 0.7675, 0.6812], ["O", 0.1517, 0.6094, 0.4205], ["O", 0.2712, 0.7648, 0.4528], ["O", 0.9139, 0.5472, 0.5682], ["O", 0.2443, 0.6476, 0.8222], ["Si", 0.3148, 0.1443, 0.7595], ["O", 0.169, 0.1237, 0.5148], ["Ga", 0.3176, 0.2084, 0.5075], ["O", 0.3843, 0.6274, 0.6863], ["Si", 0.3321, 0.2835, 0.6781], ["Si", 0.8145, 0.2605, 0.9431], ["O", 0.1982, 0.4591, 0.5659], ["O", 0.5772, 0.1631, 0.421], ["O", 0.026, 0.4755, 0.9338], ["Si", 0.4728, 0.9182, 0.7668], ["Ga", 0.566, 0.2026, 0.5421], ["O", 0.38, 0.3628, 0.9721], ["Si", 0.9528, 0.864, 0.5639], ["O", 0.0287, 0.7366, 0.4706], ["O", 0.1383, 0.6339, 0.8906], ["O", 0.8043, 0.5324, 0.7288], ["O", 0.8879, 0.2335, 0.5705], ["O", 0.6963, 0.1486, 0.7852], ["O", 0.8381, 0.6297, 0.6375], ["Si", 0.2842, 0.4935, 0.5292], ["O", 0.5921, 0.3603, 0.4627], ["Si", 0.7148, 0.0417, 0.7533], ["Ga", 0.0582, 0.4964, 0.5877], ["O", 0.6351, 0.5677, 0.4989], ["O", 0.2148, 0.8479, 0.8644], ["O", 0.4064, 0.5667, 0.5412], ["O", 0.4451, 0.3758, 0.6858], ["O", 0.7833, 0.1289, 0.9593], ["O", 0.3382, 0.5673, 0.7574], ["Si", 0.5154, 0.9815, 0.9379], ["O", 0.4354, 0.8796, 0.962], ["O", 0.4628, 0.5096, 0.6233], ["O", 0.9469, 0.4495, 0.7842], ["O", 0.853, 0.8136, 0.5317], ["O", 0.853, 0.2007, 0.6477], ["O", 0.4828, 0.6026, 0.8198], ["Si", 0.8445, 0.1042, 0.5519], ["O", 0.2181, 0.3714, 0.6742], ["Si", 0.9272, 0.884, 0.7888], ["Si", 0.2265, 0.1798, 0.8862], ["O", 0.5007, 0.9787, 0.8897], ["O", 0.6531, 0.7024, 0.9657], ["Si", 0.0302, 0.3658, 0.9024], ["Si", 0.9221, 0.3658, 0.8219], ["O", 0.9323, 0.26, 0.9136], ["Ga", 0.1205, 0.9615, 0.8862], ["Si", 0.8798, 0.298, 0.6132], ["Ga", 0.8829, 0.8062, 0.4804], ["O", 0.3343, 0.1937, 0.4475], ["O", 0.6044, 0.542, 0.6899], ["O", 0.5025, 0.7665, 0.4829], ["O", 0.7777, 0.4058, 0.6134], ["Ga", 0.0695, 0.4267, 0.6685], ["O", 0.2119, 0.7529, 0.7229], ["O", 0.8764, 0.8929, 0.4302], ["O", 0.6744, 0.5979, 0.5785], ["O", 0.7128, 0.3255, 0.6974], ["O", 0.59, 0.766, 0.8658], ["O", 0.3783, 0.6721, 0.8855], ["O", 0.4073, 0.1827, 0.5622], ["Ga", 0.6565, 0.3028, 0.7944], ["O", 0.9655, 0.2284, 0.8107], ["O", 0.1762, 0.1697, 0.7753], ["O", 0.5898, 0.538, 0.8867], ["O", 0.8963, 0.9944, 0.579], ["O", 0.839, 0.2658, 0.4361], ["O", 0.7361, 0.7399, 0.4564], ["O", 0.0969, 0.1404, 0.9813], ["O", 0.957, 0.9618, 0.8888], ["O", 0.4887, 0.1799, 0.4936], ["Ga", 0.5262, 0.5284, 0.5755], ["Si", 0.4854, 0.2562, 0.45], ["O", 0.3468, 0.1993, 0.6387], ["Si", 0.1541, 0.669, 0.4662], ["O", 0.4198, 0.3642, 0.4167], ["O", 0.9716, 0.3732, 0.7076], ["O", 0.6911, 0.8972, 0.6388], ["Si", 0.3445, 0.6858, 0.7282], ["O", 0.2022, 0.5834, 0.5], ["O", 0.3259, 0.1881, 0.7148], ["O", 0.5177, 0.921, 0.8127], ["Si", 0.2439, 0.7044, 0.8666], ["Si", 0.5109, 0.642, 0.8654], ["O", 0.0195, 0.9976, 0.7971], ["O", 0.9965, 0.7953, 0.7586], ["O", 0.7031, 0.3308, 0.9221], ["O", 0.1647, 0.3048, 0.901], ["O", 0.4813, 0.0147, 0.6119], ["O", 0.3539, 0.2173, 0.8656], ["O", 0.9412, 0.4853, 0.4468], ["O", 0.504, 0.1192, 0.9542], ["Si", 0.9703, 0.6966, 0.6407], ["Si", 0.1064, 0.6026, 0.9359], ["O", 0.2497, 0.0264, 0.5908], ["O", 0.7742, 0.3659, 0.8327], ["O", 0.0224, 0.2903, 0.4842], ["Ga", 0.658, 0.3947, 0.8759], ["Si", 0.4714, 0.5153, 0.67], ["Si", 0.0406, 0.1427, 0.488], ["Si", 0.3489, 0.5583, 0.8045], ["Si", 0.6807, 0.4545, 0.7191], ["Si", 0.9, 0.359, 0.467], ["O", 0.7244, 0.9566, 0.8583], ["O", 0.8445, 0.8615, 0.979], ["O", 0.0243, 0.7125, 0.9526], ["O", 0.8017, 0.9341, 0.7701], ["Si", 0.7399, 0.8067, 0.9466], ["O", 0.5936, 0.3727, 0.5423], ["O", 0.9857, 0.7837, 0.6026], ["Si", 0.3863, 0.8537, 0.4723], ["Si", 0.6565, 0.4221, 0.5013], ["O", 0.8001, 0.3878, 0.5014]]}, "structure_after_r2scan": {"lattice_angstrom": [[10.9, 0.0, 0.0], [0.0, 10.9, 0.0], [0.0, 0.0, 33.923]], "sites_fractional": [["Ga", 0.9837, 0.9983, 0.4075], ["Ga", 0.2792, 0.2647, 0.4016], ["Ga", 0.0136, 0.5164, 0.4018], ["Ga", 0.2457, 0.7376, 0.3968], ["Ga", 0.4974, 0.0192, 0.3991], ["Ga", 0.7257, 0.2342, 0.4002], ["Ga", 0.5012, 0.4951, 0.3964], ["Ga", 0.7694, 0.7805, 0.4041], ["P", 0.1248, 0.3703, 0.3654], ["P", 0.3715, 0.1284, 0.3569], ["P", 0.123, 0.8824, 0.3652], ["P", 0.3754, 0.6223, 0.3584], ["P", 0.6345, 0.3792, 0.3588], ["P", 0.8677, 0.1178, 0.3624], ["P", 0.6254, 0.8811, 0.364], ["P", 0.8773, 0.6353, 0.3638], ["Ga", 0.9969, 0.246, 0.3232], ["Ga", 0.2468, 0.9982, 0.3208], ["Ga", 0.0028, 0.7548, 0.3221], ["Ga", 0.2452, 0.4955, 0.3211], ["Ga", 0.5036, 0.2535, 0.3201], ["Ga", 0.7493, 0.9976, 0.3206], ["Ga", 0.5031, 0.7529, 0.3216], ["Ga", 0.7577, 0.507, 0.3211], ["P", 0.125, 0.125, 0.2812], ["P", 0.375, 0.375, 0.2812], ["P", 0.125, 0.625, 0.2812], ["P", 0.375, 0.875, 0.2812], ["P", 0.625, 0.125, 0.2812], ["P", 0.875, 0.375, 0.2812], ["P", 0.625, 0.625, 0.2812], ["P", 0.875, 0.875, 0.2812], ["Ga", 0.0, 0.0, 0.241], ["Ga", 0.25, 0.25, 0.241], ["Ga", 0.0, 0.5, 0.241], ["Ga", 0.25, 0.75, 0.241], ["Ga", 0.5, 0.0, 0.241], ["Ga", 0.75, 0.25, 0.241], ["Ga", 0.5, 0.5, 0.241], ["Ga", 0.75, 0.75, 0.241], ["P", 0.125, 0.375, 0.2008], ["P", 0.375, 0.125, 0.2008], ["P", 0.125, 0.875, 0.2008], ["P", 0.375, 0.625, 0.2008], ["P", 0.625, 0.375, 0.2008], ["P", 0.875, 0.125, 0.2008], ["P", 0.625, 0.875, 0.2008], ["P", 0.875, 0.625, 0.2008], ["Ga", 0.0, 0.25, 0.1607], ["Ga", 0.25, 0.0, 0.1607], ["Ga", 0.0, 0.75, 0.1607], ["Ga", 0.25, 0.5, 0.1607], ["Ga", 0.5, 0.25, 0.1607], ["Ga", 0.75, 0.0, 0.1607], ["Ga", 0.5, 0.75, 0.1607], ["Ga", 0.75, 0.5, 0.1607], ["P", 0.125, 0.125, 0.1205], ["P", 0.375, 0.375, 0.1205], ["P", 0.125, 0.625, 0.1205], ["P", 0.375, 0.875, 0.1205], ["P", 0.625, 0.125, 0.1205], ["P", 0.875, 0.375, 0.1205], ["P", 0.625, 0.625, 0.1205], ["P", 0.875, 0.875, 0.1205], ["Ga", 0.0037, 0.9948, 0.0818], ["Ga", 0.2466, 0.2542, 0.0805], ["Ga", 0.0027, 0.501, 0.0808], ["Ga", 0.256, 0.7451, 0.0772], ["Ga", 0.4967, 0.0015, 0.0803], ["Ga", 0.7462, 0.2492, 0.0807], ["Ga", 0.5037, 0.4986, 0.0785], ["Ga", 0.7437, 0.7546, 0.0797], ["P", 0.1331, 0.3875, 0.0401], ["P", 0.3649, 0.1226, 0.0406], ["P", 0.1183, 0.8688, 0.037], ["P", 0.3923, 0.6286, 0.0363], ["P", 0.6093, 0.354, 0.0367], ["P", 0.8777, 0.1219, 0.0458], ["P", 0.6267, 0.89, 0.0401], ["P", 0.8702, 0.6211, 0.0405], ["Ga", 0.0045, 0.2488, 0.0094], ["Ga", 0.2034, 0.0384, 0.0047], ["Ga", 0.9718, 0.7619, 0.999], ["Ga", 0.2891, 0.479, 0.9976], ["Ga", 0.4615, 0.2333, 0.9899], ["Ga", 0.7647, 0.0092, 0.999], ["Ga", 0.5133, 0.7654, 0.9956], ["Ga", 0.7685, 0.4607, 0.0097], ["O", 0.6933, 0.1023, 0.5493], ["Ga", 0.2069, 0.9679, 0.5437], ["O", 0.7742, 0.0822, 0.7142], ["O", 0.4304, 0.7745, 0.75], ["Si", 0.5719, 0.9001, 0.856], ["O", 0.3406, 0.9915, 0.7618], ["O", 0.3226, 0.4053, 0.8215], ["O", 0.3319, 0.9241, 0.5106], ["O", 0.0651, 0.5749, 0.64], ["Si", 0.3632, 0.102, 0.6033], ["O", 0.042, 0.5739, 0.7292], ["O", 0.6521, 0.9288, 0.9456], ["O", 0.5753, 0.97, 0.7419], ["O", 0.2186, 0.5872, 0.9649], ["Si", 0.0611, 0.7201, 0.7238], ["O", 0.8612, 0.3415, 0.9833], ["O", 0.4036, 0.206, 0.7881], ["Si", 0.838, 0.8701, 0.8713], ["O", 0.5603, 0.6171, 0.4266], ["O", 0.4141, 0.9293, 0.4344], ["O", 0.9154, 0.0852, 0.5104], ["O", 0.9861, 0.4074, 0.8624], ["O", 0.2157, 0.0489, 0.9155], ["Si", 0.0646, 0.1194, 0.8077], ["O", 0.7972, 0.7726, 0.9059], ["O", 0.8888, 0.8045, 0.8311], ["O", 0.062, 0.078, 0.4469], ["O", 0.6113, 0.4059, 0.7613], ["O", 0.3098, 0.3671, 0.5061], ["Si", 0.3998, 0.2815, 0.829], ["Si", 0.6008, 0.6703, 0.4685], ["O", 0.0761, 0.8733, 0.542], ["Si", 0.9404, 0.4705, 0.74], ["O", 0.6226, 0.1292, 0.6558], ["O", 0.0116, 0.3515, 0.6217], ["O", 0.1308, 0.1023, 0.8511], ["Si", 0.6003, 0.9953, 0.6368], ["Si", 0.7906, 0.5422, 0.6008], ["Si", 0.7418, 0.1806, 0.6805], ["O", 0.5454, 0.3037, 0.8392], ["O", 0.9935, 0.7608, 0.6832], ["O", 0.1495, 0.608, 0.4215], ["O", 0.2703, 0.7619, 0.4542], ["O", 0.9076, 0.5412, 0.5705], ["O", 0.2335, 0.6315, 0.8229], ["Si", 0.3059, 0.135, 0.7595], ["O", 0.165, 0.1209, 0.5157], ["Ga", 0.315, 0.2032, 0.5076], ["O", 0.3864, 0.6183, 0.6875], ["Si", 0.3278, 0.2785, 0.6786], ["Si", 0.8083, 0.2566, 0.9447], ["O", 0.1925, 0.4587, 0.5676], ["O", 0.575, 0.1618, 0.4217], ["O", 0.0294, 0.4605, 0.9371], ["Si", 0.464, 0.9093, 0.7671], ["Ga", 0.5628, 0.1998, 0.5426], ["O", 0.3767, 0.3622, 0.9732], ["Si", 0.9479, 0.8586, 0.5654], ["O", 0.0286, 0.7359, 0.472], ["O", 0.1333, 0.6184, 0.8921], ["O", 0.8034, 0.5163, 0.7309], ["O", 0.8856, 0.2283, 0.5718], ["O", 0.6943, 0.1344, 0.7858], ["O", 0.8314, 0.6215, 0.64], ["Si", 0.2787, 0.4894, 0.5306], ["O", 0.5887, 0.3596, 0.4638], ["Si", 0.7088, 0.0279, 0.7533], ["Ga", 0.0523, 0.4918, 0.5896], ["O", 0.6298, 0.5667, 0.5006], ["O", 0.2005, 0.8337, 0.8642], ["O", 0.4011, 0.5616, 0.5432], ["O", 0.4425, 0.3666, 0.6887], ["O", 0.7667, 0.1287, 0.9619], ["O", 0.3286, 0.5555, 0.7577], ["Si", 0.5082, 0.9758, 0.9383], ["O", 0.429, 0.8769, 0.9642], ["O", 0.4636, 0.4943, 0.6249], ["O", 0.9487, 0.4425, 0.7867], ["O", 0.8505, 0.8069, 0.5328], ["O", 0.8513, 0.1916, 0.6487], ["O", 0.4726, 0.5917, 0.8198], ["Si", 0.8415, 0.1, 0.5527], ["O", 0.2188, 0.3718, 0.6723], ["Si", 0.9191, 0.8725, 0.7894], ["Si", 0.2203, 0.165, 0.8863], ["O", 0.4919, 0.9674, 0.8904], ["O", 0.6504, 0.6983, 0.9679], ["Si", 0.0274, 0.353, 0.9047], ["Si", 0.9172, 0.3583, 0.8238], ["O", 0.9306, 0.2476, 0.9175], ["Ga", 0.11, 0.9495, 0.8863], ["Si", 0.8762, 0.291, 0.6146], ["Ga", 0.8806, 0.8013, 0.4814], ["O", 0.3322, 0.1922, 0.4484], ["O", 0.605, 0.5297, 0.6913], ["O", 0.5013, 0.7677, 0.4848], ["O", 0.7732, 0.3979, 0.6155], ["Ga", 0.0665, 0.4197, 0.67], ["O", 0.2075, 0.742, 0.7225], ["O", 0.8753, 0.8895, 0.4312], ["O", 0.6687, 0.5917, 0.5809], ["O", 0.7118, 0.3112, 0.6992], ["O", 0.5816, 0.7555, 0.8652], ["O", 0.3697, 0.6639, 0.8855], ["O", 0.4054, 0.1779, 0.5631], ["Ga", 0.6525, 0.2882, 0.7949], ["O", 0.959, 0.2206, 0.8126], ["O", 0.1689, 0.1585, 0.7769], ["O", 0.5777, 0.5269, 0.8869], ["O", 0.8904, 0.9893, 0.58], ["O", 0.8337, 0.2598, 0.4387], ["O", 0.7336, 0.736, 0.4573], ["O", 0.0982, 0.1403, 0.9824], ["O", 0.9467, 0.9535, 0.8895], ["O", 0.4867, 0.178, 0.4943], ["Ga", 0.5217, 0.5208, 0.5766], ["Si", 0.4838, 0.2543, 0.4506], ["O", 0.3475, 0.1927, 0.64], ["Si", 0.1529, 0.6665, 0.4672], ["O", 0.4175, 0.3621, 0.4175], ["O", 0.9767, 0.3611, 0.7105], ["O", 0.6813, 0.8837, 0.6411], ["Si", 0.3396, 0.6748, 0.7288], ["O", 0.1996, 0.5791, 0.5008], ["O", 0.3113, 0.1841, 0.7153], ["O", 0.5058, 0.9146, 0.8134], ["Si", 0.2341, 0.6913, 0.8668], ["Si", 0.5014, 0.632, 0.8651], ["O", 0.0058, 0.9899, 0.7982], ["O", 0.9964, 0.7859, 0.7607], ["O", 0.7021, 0.33, 0.9223], ["O", 0.1611, 0.2911, 0.9014], ["O", 0.4757, 0.006, 0.6122], ["O", 0.347, 0.202, 0.8652], ["O", 0.9359, 0.4822, 0.447], ["O", 0.4939, 0.1148, 0.9536], ["Si", 0.9626, 0.6904, 0.6424], ["Si", 0.1005, 0.5931, 0.9375], ["O", 0.2441, 0.0254, 0.5917], ["O", 0.7684, 0.3573, 0.8331], ["O", 0.0178, 0.2891, 0.4859], ["Ga", 0.6516, 0.3867, 0.8755], ["Si", 0.4715, 0.5043, 0.6715], ["Si", 0.0371, 0.1415, 0.4889], ["Si", 0.3396, 0.5448, 0.8046], ["Si", 0.6792, 0.4406, 0.7204], ["Si", 0.8957, 0.3569, 0.4682], ["O", 0.7145, 0.9472, 0.8586], ["O", 0.8402, 0.8595, 0.9794], ["O", 0.0108, 0.7006, 0.9521], ["O", 0.7931, 0.9172, 0.7696], ["Si", 0.7343, 0.8032, 0.9477], ["O", 0.59, 0.3701, 0.5433], ["O", 0.9767, 0.7787, 0.6047], ["Si", 0.384, 0.8528, 0.4734], ["Si", 0.6528, 0.4212, 0.5024], ["O", 0.7969, 0.3885, 0.5026]]}, "definitions": "The barrier for holes is the channel's valence edge less the insulator's, and that for electrons is the insulator's conduction edge less the channel's. By our own rule, the glass's valence edge passes over one filled level for every 20 anions, which in oxides usually puts it 0.2 to 0.7 eV under the highest, and with nitrogen can put it further. Its conduction edge passes over up to as many empty levels that are spread over fewer than ten atoms.", "run_times": ["r²SCAN and HSE06 on the channel's crystal in our DFT code (8 atoms): 15 s on 16 vCPUs (AMD EPYC).", "melt, quench and vibrations of the glass with PET-MAD, 6 runs (116 atoms): 928 to 2,333 s each on 4 vCPUs (AMD EPYC, Intel Xeon).", "r²SCAN relaxation of the glass in our DFT code, 6 runs (116 atoms): 116 to 770 s each on 16 vCPUs (AMD EPYC, Intel Xeon).", "levels of the glass in our DFT code, once with HSE06 and twice with dielectric-dependent PBE0, 6 runs (116 atoms): 387 to 1,150 s each on 16 vCPUs (AMD EPYC, Intel Xeon).", "melt and quench of the insulator on the channel with PET-MAD, 10 runs (245 atoms): 624 to 1,297 s each on 16 vCPUs (AMD EPYC, Intel Xeon).", "r²SCAN relaxation of the stack in our DFT code, 10 runs (245 atoms): 139 to 278 s each on 16 vCPUs (AMD EPYC)."]}